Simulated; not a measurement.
{"formula": "La2Au4ZnGe3", "space_group": "P-4m2", "property": "electric field gradients and quadrupole couplings", "method": {"name": "r²SCAN", "program": "dft", "known_error": "These runs use's own PAW data, which differ from the ground state's."}, "notes": ["The gradients are for atoms at rest. Vzz is the tensor's principal value of largest size. A coupling is the size of eQVzz/h, for the isotope's tabulated quadrupole moment Q (Stone, IAEA, INDC(NDS)-0833, 2021). A site's number counts its element's sites in the structure's order.", "Spin–orbit coupling is left out, which can move the gradients at and beside Au. In our tests it moved some heavy elements' by next to nothing, and Bi's in Bi₂Se₃ by over half."], "caution": "Some of these results are doubtful; see the notes after them.", "values": {"sites": {"La": {"Vzz_1e21_V_per_m2": 4.66, "asymmetry": 0.99, "isotope": "139La", "quadrupole_coupling_size_MHz": 23.2, "highest_NQR_line_MHz": 4.45}, "Au1": {"Vzz_1e21_V_per_m2": -12.3, "asymmetry": 0.0, "Vzz_axis": "along c", "isotope": "197Au", "quadrupole_coupling_size_MHz": 163, "highest_NQR_line_MHz": 81.4}, "Au2": {"Vzz_1e21_V_per_m2": -9.81, "asymmetry": 0.0, "Vzz_axis": "along c", "isotope": "197Au", "quadrupole_coupling_size_MHz": 130, "highest_NQR_line_MHz": 64.8}, "Au3": {"Vzz_1e21_V_per_m2": 4.44, "asymmetry": 0.18, "Vzz_axis": "at right angles to c", "isotope": "197Au", "quadrupole_coupling_size_MHz": 58.7, "highest_NQR_line_MHz": 29.5}, "Zn": {"Vzz_1e21_V_per_m2": -2.67, "asymmetry": 0.0, "isotope": "67Zn", "quadrupole_coupling_size_MHz": 7.88, "highest_NQR_line_MHz": 2.36}, "Ge1": {"Vzz_1e21_V_per_m2": -5.03, "asymmetry": 0.0, "isotope": "73Ge", "quadrupole_coupling_size_MHz": 23.9, "highest_NQR_line_MHz": 3.98}, "Ge2": {"Vzz_1e21_V_per_m2": 2.7, "asymmetry": 0.72, "isotope": "73Ge", "quadrupole_coupling_size_MHz": 12.8, "highest_NQR_line_MHz": 2.04}}}, "structure": {"cell": {"a": 4.42, "c": 10.646}, "sites": [["La", "2g", 0, 0.5, 0.2453], ["Au", "1a", 0, 0, 0], ["Au", "1b", 0.5, 0.5, 0], ["Au", "2g", 0, 0.5, 0.628], ["Zn", "1c", 0.5, 0.5, 0.5], ["Ge", "1d", 0, 0, 0.5], ["Ge", "2g", 0, 0.5, 0.8638]], "relaxed_in": "r²SCAN", "starting_structure": "a calculated one from the Alexandria database"}, "ground_state": {"method": "r²SCAN", "program": "dft", "energy_above_hull_meV_per_atom": 0, "magnetic_order": "none"}, "notes_on_the_results": {"notes": ["By Löwdin's projections in the DFT code, Au1's d orbitals hold 9.60 electrons, and dxy + dx²−y² − (dxz + dyz)/2 − dz² is +0.04, with z along the axis of Vzz; Au2's d orbitals hold 9.60 electrons, and dxy + dx²−y² − (dxz + dyz)/2 − dz² is +0.03, with z along the axis of Vzz; Au3's d orbitals hold 9.57 electrons, and dxy + dx²−y² − (dxz + dyz)/2 − dz² is −0.04, with z along the axis of Vzz. These counts move charge from anions to cations, so they compare only between sites with like neighbours, and to about 0.03 electron. A positive imbalance makes Vzz more positive, but uneven p orbitals, which aren't counted, often outweigh it.", "The gradient at Au1, Au2 and Au3 is less sure than the known error says. Those of linear gold(I) were 11 to 38% too small, and those of square-planar gold(III) up to 1.9 mm/s off, most of all where the measured one is near zero.", "At La, Zn, Ge1 and Ge2, a coarser mesh of k-points may change the gradient by up to a quarter, or by 0.04 × 10²¹ V/m² where it is small.", "Where the asymmetry is near 1, Vzz's sign and axis say little."]}, "run_times": {"this_property": ["r²SCAN single point with electric field gradients (10 atoms, 1,960 k-points): 4.9 min on 4 vCPUs (Intel Xeon).", "r²SCAN single point with electric field gradients on a coarser k-mesh as a check (10 atoms, 968 k-points): 4.8 min on 4 vCPUs (Intel Xeon).", "r²SCAN single point (10 atoms, 432 k-points): 39 s on 4 vCPUs (AMD EPYC).", "Together these used 42 vCPU-minutes."]}}